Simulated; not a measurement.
{"property": "migration barrier of a dopant or an impurity", "host": "SrTiO3", "host_structure": "tetragonal", "guest": "N", "defect": "interstitial N", "charge": -1, "unpaired_electrons": 0, "choice_of_charge": "A rough first look in r²SCAN tried the charges +3, +1, −1 and −3, and set aside −3, for which it had no lowest form that held its carriers. This one was taken as the lowest of the rest over part of the gap. It needn't be the stable one at a given Fermi level.", "definition": "The highest point of the lowest path that was found on which the guest can travel without end in at least one direction, counted from the defect's lowest form (a form is a relaxed local minimum), at a fixed charge and spin. As for diffusion in equilibrium, the path needn't pass through that form, though a guest that starts there has to get out of it first. The guest may take a host atom's site while that atom stays beside it (within 3.3 Å for the lowest form, unless the path has a lower one, and about 4.7 Å on the way, or 0.3 Å more in the larger cell). It leaves out the energy to form the defect, and any trapping at others.", "method": "Plane-wave PAW DFT in our DFT code, on the host's r²SCAN lattice, with the supercell fixed and all atoms free. Forms were relaxed from many starts and joined by climbing-image elastic bands, in r²SCAN at 420 eV, in 80 sites with one mean-value k-point. The search then went on from its low forms and hops in 270 sites with one mean-value k-point. In all it took 148 relaxations and 88 bands in r²SCAN. r²SCAN's barrier is from single points on the deciding structures, at 520 eV with 2×2×2 k-points. HSE06's adds to each of those the change from r²SCAN to HSE06 in the 80-site cell, where both relaxed the forms and the bands. HSE06 had no search of its own. The barrier has no spin polarisation. Single points at 420 eV, with the searches' k-points, then tested the lowest form and the highest saddle against r²SCAN's triplet and, if that lay under 2.5 eV above, against a start with opposite spins. Warnings about magnetism can come from those. A charged cell has a uniform background, and no correction, which would nearly cancel in a barrier. There is no zero-point, thermal, spin–orbit or added dispersion term.", "known_errors": "Against measured barriers of interstitials, r²SCAN missed 13 in covalent semiconductors, mostly silicon, by 0.11 eV on average (at worst 0.75 too low); 5 of H, Li and He in TiO₂, SnO₂ and In₂O₃ by 0.42 eV on average (at worst 1.15 too low); and 10 loosely measured ones, most in nitrides, by 0.43 eV on average (at worst 1.15 too low). HSE06 did about as well. None was of a halogen or in HfO₂, ZrO₂ or Al₂O₃, and a measured barrier can include trapping or be along a harder direction. The search can miss a lower form or path. A second one, with other random starts and twice the effort, moved 3 of 97 barriers by over 0.1 eV. VASP, on the same structures, came within 0.02 eV of 18 r²SCAN barriers of closed-shell defects in hosts with a gap, on average, and 0.11 at worst.", "migration_barrier_eV": {"r2SCAN": 1.26, "HSE06": 1.33}, "r2SCAN_barrier_is_for_travel": "in all three dimensions, to within about 0.05 eV", "directions": {"about": "These are r²SCAN's as relaxed, and those by extent count from form A. Directions and planes are in the conventional cell, and stand for their equivalents, which together may span more dimensions than one path does. All but the lowest had a lighter search, and so are upper bounds.", "r2SCAN_barriers_by_extent_of_travel_eV": {"within the (0 0 1) plane": 1.29, "in all three dimensions": 1.29}}, "path": {"about": "Structures and energies here are r²SCAN's as relaxed, before the final single points, and energies count from form A. A letter stands for all of a form's copies by symmetry, and a hop may be taken either way. Up to five of the lowest forms are listed, with those on the path. Other atoms than those named may lie well off their sites.", "forms": {"A": {"r2SCAN_energy_eV": 0.0, "is": "N 0.7 Å from a site of O, with a displaced O atom 1.4 Å from it. Nearest to the guest are 1 O at 1.43 Å and 2 Ti at 1.98 Å."}, "B": {"r2SCAN_energy_eV": 0.0, "is": "N 0.4 Å from a site of O, with a displaced O atom 1.4 Å from it. Nearest to the guest are 1 O at 1.43 Å and 2 Ti at 1.98 Å."}, "C": {"r2SCAN_energy_eV": 0.01, "is": "N 0.6 Å from a site of O, with a displaced O atom 1.4 Å from it. Nearest to the guest are 1 O at 1.43 Å and 2 Ti at 1.99 Å."}, "D": {"r2SCAN_energy_eV": 0.03, "is": "N 0.6 Å from a site of O, with a displaced O atom 1.4 Å from it. Nearest to the guest are 1 O at 1.43 Å and 2 Ti at 1.98 to 1.99 Å."}, "E": {"r2SCAN_energy_eV": 2.86, "is": "N between the sites. Nearest to the guest are 2 O at 1.43 Å and 1 Ti at 1.93 Å."}}, "hops": [{"hop": 1, "between": ["C", "A"], "largest_moves": "O by 1.1 Å and N by 0.9 Å", "r2SCAN_energies_along_it_eV": [0.01, 0.02, 0.26, 0.8, 0.14, 0.03, 0.02]}, {"hop": 2, "between": ["D", "C"], "largest_moves": "N by 1.9 Å", "r2SCAN_energies_along_it_eV": [0.03, 0.03, 0.48, 1.29, 0.2, 0.02], "is_the_highest": true}], "a_sequence_of_hops_that_repeats": [1, 2, 2, 1], "at_the_highest_saddle": "Nearest to the guest are 1 Ti at 1.78 Å and 2 O at 1.85 Å."}, "r2SCAN_as_relaxed_by_sites_in_the_supercell_eV": {"80": 1.22, "270": 1.29, "80, for the larger cell's form and saddle": 1.24}, "structures": {"about": "The cells are the host's r²SCAN ones. The atoms are those within 4.5 Å of the guest, in Å from it, as r²SCAN relaxed them. The saddle needn't lie beside the lowest form.", "space_group": "I4/mcm (140)", "conventional_cell_ang": [[5.518, 0.0, 0.0], [0.0, 5.518, 0.0], [0.0, 0.0, 7.827]], "supercell_ang": [[-16.554, 0.0, 0.0], [0.0, 16.554, 0.0], [8.277, -8.277, -11.741]], "lowest_form": ["N 0.00 0.00 0.00", "O 1.01 1.01 0.00", "Ti 1.74 -0.93 -0.01", "Ti -0.94 1.75 -0.01", "Sr -1.03 -1.01 2.05", "Sr -1.01 -1.00 -2.08", "O -2.50 0.49 -0.03", "O 0.49 -2.50 -0.09", "O -0.88 1.74 -2.02", "O 1.77 -0.86 -2.02", "O -0.97 1.87 1.90", "O 1.84 -1.01 1.89", "O -2.32 -2.33 -0.14", "Sr 1.84 1.85 2.11", "Sr 1.84 1.85 -2.14", "O 0.24 3.41 -0.07", "O 3.41 0.24 -0.03", "Ti -0.95 -3.69 0.00", "Ti -3.71 -0.94 0.00", "O 0.38 0.37 3.81", "O -2.42 3.12 -0.14", "O 3.13 -2.42 -0.14", "O 0.38 0.37 -4.08", "O -1.02 -3.66 1.90", "O -3.69 -1.07 1.91", "O 3.07 3.06 -0.14", "O -3.78 -0.92 -2.02", "Ti 1.77 -0.97 3.91", "Ti 1.77 -0.97 -3.92", "Ti -0.99 1.79 3.91", "O -0.94 -3.82 -2.02", "Ti -0.99 1.79 -3.92"], "highest_saddle": ["N 0.00 0.00 0.00", "Ti -0.88 -0.91 -1.26", "O -1.11 -1.23 0.82", "O 0.53 0.61 -1.67", "Sr -0.97 2.06 0.79", "Sr 2.06 -0.97 0.78", "O 0.57 -2.30 -1.38", "O -2.41 0.35 -1.29", "O 1.90 1.91 0.70", "O 0.61 0.36 2.71", "Ti 1.89 1.88 -1.21", "Ti -0.86 -0.87 2.69", "O -2.15 0.56 2.63", "O 3.21 0.38 -1.20", "O -2.19 -2.44 -1.29", "O -0.95 -0.93 -3.27", "O 0.61 3.32 -1.27", "O 0.45 -2.39 2.73", "Ti 1.88 1.87 2.67", "Sr -3.64 -0.89 0.73", "Sr 1.91 -0.89 -3.20", "Sr -0.90 1.90 -3.23", "Sr -0.86 -3.70 0.72", "O -2.17 3.14 -1.25", "O 0.43 3.13 2.70", "O 1.86 -3.66 0.70", "O -3.66 1.86 0.70", "Ti -3.60 1.85 -1.23", "Ti 1.88 -3.63 -1.23", "O 2.03 1.92 -3.25", "O 3.36 0.52 2.61", "O -2.37 -2.24 2.80", "O 3.35 -2.39 -1.24"]}, "warnings_in_any_run_including_those_set_aside": {"cutoff_below_recommended": "The cutoff of 420 eV is below the recommended 500 eV.", "changed_orbitals": "An atom's p, d or f electrons moved to other orbitals or atoms between two SCF runs.", "neb_end_point": "The last end point is at least 0.015 eV higher than another geometry on the same side of the energy maximum, so the barrier from this end point is underestimated.", "neb_electronic_states": "The barrier may be based on energies from two different electronic states.", "lost_moment": "An atom or the cell lost its initial magnetic moment."}, "run_times": ["a first look at one charge, with several r²SCAN relaxations side by side, in our DFT code (81 atoms): 319 s on 16 vCPUs (AMD EPYC).", "a stretch of the search, which is many r²SCAN relaxations and elastic bands, in our DFT code, 7 runs (81 to 271 atoms): 676 to 10,219 s each on 16 vCPUs (AMD EPYC).", "r²SCAN single point, in our DFT code, 2 runs (81 atoms): 28 to 32 s each on 16 vCPUs (AMD EPYC).", "r²SCAN single point, at the higher cutoff and on the finer mesh, in our DFT code, 5 runs (271 atoms): 362 to 402 s each on 16 vCPUs (AMD EPYC).", "relaxations in r²SCAN and then in HSE06, in our DFT code, 3 runs (81 atoms): 90 to 107 s each on 16 vCPUs (AMD EPYC).", "elastic bands in r²SCAN and then in HSE06, with their ends' relaxations, in our DFT code, 2 runs (81 atoms): 405 to 496 s each on 16 vCPUs (AMD EPYC).", "HSE06 single point, in our DFT code (81 atoms): 50 s on 16 vCPUs (AMD EPYC).", "r²SCAN single points that test a closed shell against spin-polarised states, in our DFT code (271 atoms): 912 s on 16 vCPUs (AMD EPYC).", "r²SCAN and HSE06 single points that test a closed shell against spin-polarised states, in our DFT code, 2 runs (81 atoms): 308 to 321 s each on 16 vCPUs (AMD EPYC)."]}